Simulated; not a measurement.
{"formula": "SrBiO3", "space_group": "C2/m", "property": "band gap under pressure", "method": {"name": "r²SCAN, from cells of slightly less and more volume with the shape and atoms relaxed, at 0 K", "program": "dft", "known_error": "In our tests of r²SCAN on nine mostly stiff crystals without moments, the gap's dE/d ln V was on average 1.0 eV from the measured one and its dE/dP 7 meV per GPa, though a soft crystal's error per GPa can be many times that."}, "notes": ["The slopes leave out spin–orbit coupling, which can change them."], "caution": "Some of these results are doubtful; see the notes after them.", "values": {"gap_slope_with_pressure_meV_per_GPa": 7.2, "gap_slope_with_log_volume_eV": -0.86, "least_direct_gap_slope_with_log_volume_eV": -1.85, "hydrostatic_bulk_modulus_GPa": 120}, "structure": {"cell": {"a": 10.366, "b": 6.044, "c": 6.062, "beta": 124.71}, "sites": [["Sr", "4i", 0.2475, 0, 0.7265], ["Bi", "2a", 0, 0, 0], ["Bi", "2d", 0, 0.5, 0.5], ["O", "4i", 0.264, 0, 0.1539], ["O", "8j", 0.0637, 0.2569, 0.3272]], "relaxed_in": "r²SCAN", "starting_structure": "a calculated one from the Alexandria database"}, "ground_state": {"method": "r²SCAN", "program": "dft", "energy_above_hull_meV_per_atom": 19, "band_gap_eV": 0.61, "band_gap_with_spin_orbit_eV": 0.55, "magnetic_order": "none"}, "notes_on_the_results": {"notes": ["With 2% less and more volume (steps of 0.02 in ln V), and the shape and atoms relaxed, the pressure changes by +2.52 and −2.30 GPa, which is a bulk modulus of 120 GPa. Each 1% of volume changes a by 0.35%, b by 0.40% and c by 0.22%, and the angles too.", "The r²SCAN gap changes by +17 meV when squeezed and by −18 meV when stretched, so dE/d ln V is −0.86 eV and dE/dP is 7.2 meV per GPa.", "The least direct gap changes by +36 meV when squeezed and by −38 meV when stretched, so its dE/d ln V is −1.85 eV and its dE/dP is 15.3 meV per GPa.", "A slope of under 1 eV in the volume is within the method's error, so even its sign is unsure.", "The remaining notes are on the crystal's structure and ground state.", "The crystal lies 19 meV per atom above another structure of this formula, a measured one (COD 1008815) in space group P2_1/c.", "At its size, the gap in r²SCAN is typically 20 to 40% too narrow, by our tests, and can be under half the real one."]}, "run_times": {"this_property": ["r²SCAN relaxation in a fixed cell, 7 runs (10 atoms, 252 k-points): from 6 s (1 step) to 18 s (5 steps) on 16 vCPUs (AMD EPYC), summing to 87 s.", "r²SCAN single point with band energies, 3 runs (10 atoms, bands at 77 k-points): from 14 s (144 k-points) to 15 s (5×5×5 k-mesh) on 4 vCPUs (AMD EPYC), summing to 44 s.", "Together these used 26 vCPU-minutes."]}}